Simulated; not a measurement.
{"formula": "SrIn4", "space_group": "I4/mmm", "property": "dilute substitutional solute", "of": {"solute": "Bi"}, "method": {"name": "r²SCAN supercell, relaxed in a fixed cell and corrected for its strain", "program": "dft", "known_error": "In pure non-magnetic metals, plain r²SCAN missed 22 measured heats of solution by 0.13 eV on average and up to 0.5, 32 changes of volume by 0.6 Å³ and up to 3.8, with transition metals' the worst, and 18 bindings with a vacancy by 0.07 eV and up to 0.2, and all three heats at saturation were 0.3 to 0.7 eV too high; no compound was checked."}, "notes": ["One atom of Bi took the place of one of In or Sr in a supercell of 50 atoms that repeats every 11.0 Å, and the atoms were relaxed in the fixed cell. Each of three unlike sites was calculated.", "An element's sites are numbered in the order in which the structure lists them."], "caution": "Some of these results are doubtful; see the notes after them.", "structure": {"cell": {"a": 4.905, "c": 12.128}, "sites": [["Sr", "2a", 0, 0, 0], ["In", "4d", 0, 0.5, 0.25], ["In", "4e", 0, 0, 0.3856]], "relaxed_in": "r²SCAN", "starting_structure": "a calculated one from the Materials Project"}, "values": {"replaces": "In", "site": ["In", "4d", 0, 0.5, 0.25], "heat_of_solution_from_its_element_eV": 0.5, "chemical_potential_of_the_replaced_atom_for_that_heat_from_its_element_eV": -0.09, "heat_of_solution_at_saturation_eV": 0.81, "change_of_volume_Å3_per_solute_atom": 15.6}, "ground_state": {"method": "r²SCAN", "program": "dft", "energy_above_hull_meV_per_atom": 0, "magnetic_order": "none"}, "notes_on_the_results": {"notes": ["Its heat of solution on In1 is 0.50 eV, counted from rhombohedral Bi (space group R-3m). That is for the growth of the host that favours the solute most, with a chemical potential, counted from the element at 0 K, of −0.09 eV for In, in equilibrium with solid SrIn₂ from the Materials Project. The heat would be 0.62 eV on In2 and 0.91 eV on Sr, in the growth that favours each. So those differences needn't be site preferences. The Bi prefers the site of In1 to that of Sr by 0.66 eV where the host is grown poorest in In, and the site of In1 to that of Sr by 0.34 eV where it is poorest in Sr. At saturation the heat on In1 is 0.81 eV, with chemical potentials, counted from the elements at 0 K, of −0.24 eV for Bi and −0.02 eV for In, in equilibrium with solid SrIn₂Bi₂ (structure by analogy). That heat depends on how stable solid SrIn₂Bi₂ really is, for which only a predicted structure was used. The higher the heat at saturation, the less dissolves.", "With the Bi on In1, relaxing moves the nearest atoms: 8 In by 0.03 to 0.15 Å outwards. The Bi stays on the site, and as nearest neighbours has 8 In at 3.09 to 3.53 Å. By the cell's stress and the host's bulk modulus, each atom of Bi would swell the crystal by 15.6 Å³, or 54% of a mean atom's volume. For the fixed cell's strain, 0.01 eV has been taken off its energy there. The solute is set against the supercell relaxed without it, which lies 0.04 eV under the undistorted crystal. This state has no moments, and no run started with one on the solute.", "On In2 the Bi would change the volume by +17.6 Å³, and has 5 In at 2.95 to 3.13 Å. On Sr it would change the volume by +12.3 Å³, ends 1.24 Å off the site, and has 6 In at 3.11 to 3.65 Å and 1 Sr at 3.68 Å.", "No site between the atoms was calculated. Each cell was relaxed again after the Bi had been pushed 0.3 Å off its place, so that no symmetry could hold it. That lowered the cell's energy by 0.21 eV for the lone Bi on Sr, and the results above are for that form. A lower form may still have been missed. Zero-point motion and the entropy of vibrations are left out."]}, "run_times": {"this_property": ["Choice of a supercell: 3 s on 16 vCPUs (AMD EPYC).", "r²SCAN single point, 11 runs: from 22 s (5 atoms, 1,200 k-points) to 7.4 min (50 atoms, 120 k-points) on 16 vCPUs (AMD EPYC), summing to 40 min.", "r²SCAN relaxation in a fixed cell, 10 runs (50 atoms, 12 k-points): from 39 s (5 steps) to 2.2 min (10 steps) on 16 vCPUs (AMD EPYC), summing to 11 min.", "Together these used 14 vCPU-hours.", "Its runs, timed or not, include those on the perfect crystal, but not any shared ones behind its elements' energies and its competing phases."]}}